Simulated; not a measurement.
{"material": "In₀.₁₂₅Al₀.₁₈₇₅Ga₀.₆₈₇₅N/GaN on GaN(10−10)", "family": "junctions of wurtzite nitrides and oxides", "design": {"substrate": "GaN", "face": "10-10", "first": "In0.125Al0.1875Ga0.6875N", "second": "GaN"}, "junction": "In₀.₁₂₅Al₀.₁₈₇₅Ga₀.₆₈₇₅N/GaN on GaN(10−10)", "substrate": "GaN", "face": "10-10", "method": "VASP 6.6.1, with our DFT code for larger cells. Each layer is strained to the substrate's lattice and relaxed in r²SCAN+rVV10. Its band edges are HSE06's, plus the shift that spin–orbit coupling gives the valence edge in r²SCAN. A superlattice of the two, relaxed in r²SCAN, lines them up. An alloy's conduction edge is the centre of its lowest unfolded valley. For the first layer, our DFT code then relaxed the small cell and several random ones of 256 atoms in r²SCAN+rVV10, under the same strain, and calculated their levels in HSE06. The random cells' mean edges take the place of the small cell's. They are lined up with that cell by the mean potential at their atoms. The two programs' energies are matched at the small cell's highest filled and lowest empty levels, and our DFT code's unfolded weights are scaled to match VASP's in the small cell. The superlattice, the spin–orbit shift and the structures that are shown are the small cell's.", "check_against_measurements": {"summary": "Against ten measured wurtzite junctions, all with GaN or ZnO as one side, changes in the barrier for holes were worse than predicting none. That comes from ScAlN on GaN, which missed a second-hand value (Jin et al., 2020, as quoted by Lonergan et al., 2026) by 0.79 eV. Our DFT code gives the same barrier within 0.01, and the cause is unchecked. Scandium was left out of these rules after that was seen. The other nine missed by 0.07 on average, where their measured barriers average only 0.11 and none is over 0.25, so they miss the bar too. Of four barriers for electrons, two came out at about half the measured value, and one at over twice it. Larger barriers are unchecked, and the gaps weren't scored.", "properties": {"barrier for electrons": {"bar": "missed, with only four measured junctions against the six needed, which were 0.18 eV off on barriers that average 0.33", "least_change_taken_as_resolved": "0.35 eV"}, "barrier for holes": {"bar": "missed, with an error in a change of 0.25 eV, or 0.09 without one junction with scandium, where predicting no change has 0.17 and the bar is half of that", "least_change_taken_as_resolved": "0.35 eV"}}, "failed": {"barrier for holes, counting one junction with scandium, which was then left out of the family": "an error in a change of 0.25 eV, against a bar of 0.09 and 0.17 for predicting no change"}}, "limits": "The atoms are at rest and the interfaces abrupt. Each layer is taken as coherent and uniform, whether or not it could be grown so. This method's gaps are mostly too small, by up to about 0.3 eV in cubic III–V compounds, 0.5 in cubic II–VI ones and 0.9 in ZnO, so it can close a narrow gap that is really open. In the first layer, the small cell lines indium up in a chain, which tends to lift and split its top valence levels. That is why the edges are from larger cells. The splitting and the structures that are shown, the superlattice's too, have the chain, and aren't the random alloy's. The random cells' standard errors are only from the scatter between them, and their edges aren't known to have converged with their size. The check against measurements was made without the larger cells, so it doesn't test that step.", "definition": "A barrier is the step in energy that a carrier meets in passing from the first layer into the second, as the mean of the superlattice's two interfaces. For electrons it is the second layer's conduction edge less the first's, and for holes the first layer's valence edge less the second's.", "barriers_eV": {"HSE06": {"electrons": 0.127, "holes": -0.025}, "HSE06 with spin–orbit coupling": {"electrons": 0.127, "holes": -0.028}}, "alignment_as_calculated": "of type II, with electrons in the first layer and holes in the second, whose edges lie 3.10 eV apart, though its smaller barrier is near enough to zero for the method's error to change the type", "first_layer": {"material": "In0.125Al0.1875Ga0.6875N", "cell": "one special quasirandom structure of 32 atoms, and 6 random cells of 256 for its edges", "unstrained_a_by_Vegards_law_A": 3.212, "mean_strain_in_plane_percent": -0.73, "strain_along_growth_axis_percent": 0.47, "mean_tensile_stress_in_plane_GPa": -3.3, "mean_bond_lengths_A": {"Al–N": 1.898, "Ga–N": 1.95, "In–N": 2.089}, "band_gap_eV": {"HSE06": 3.122, "HSE06 with spin–orbit coupling": 3.123}, "standard_errors_of_the_random_cells_mean_eV": {"valence_edge": 0.01, "conduction_edge": 0.004, "gap": 0.014}, "small_cells_HSE06_valleys_above_its_own_conduction_edge_eV": {"Γ": [0.0], "U": [2.15, 2.21, 2.15], "M": [2.97, 3.18, 2.94], "K": [3.03]}, "small_cells_r2SCAN_splitting_of_top_two_valence_bands_by_strain_and_its_low_symmetry_eV": 0.13, "small_cells_own_highest_level_above_the_valence_edge_eV": 0.099, "structure_before_relaxing": {"cell_A": [[10.362, 0.0, 0.0], [0.0, 6.364, 0.0], [0.0, -3.182, 5.588]], "symbols": ["Ga", "N", "Ga", "N", "Ga", "N", "Ga", "N", "Ga", "N", "Ga", "N", "Al", "N", "Ga", "N", "Al", "N", "Ga", "N", "Ga", "N", "Al", "N", "In", "N", "Ga", "N", "In", "N", "Ga", "N"], "positions_A": [[1.295, 0.0, 1.863], [3.238, 0.0, 1.863], [3.886, 1.591, 0.931], [0.648, 1.591, 0.931], [1.295, -1.591, 4.656], [3.238, -1.591, 4.656], [3.886, 0.0, 3.725], [0.648, 0.0, 3.725], [1.295, 3.182, 1.863], [3.238, 3.182, 1.863], [3.886, 4.773, 0.931], [0.648, 4.773, 0.931], [1.295, 1.591, 4.656], [3.238, 1.591, 4.656], [3.886, 3.182, 3.725], [0.648, 3.182, 3.725], [6.476, 0.0, 1.863], [8.419, 0.0, 1.863], [9.067, 1.591, 0.931], [5.829, 1.591, 0.931], [6.476, -1.591, 4.656], [8.419, -1.591, 4.656], [9.067, 0.0, 3.725], [5.829, 0.0, 3.725], [6.476, 3.182, 1.863], [8.419, 3.182, 1.863], [9.067, 4.773, 0.931], [5.829, 4.773, 0.931], [6.476, 1.591, 4.656], [8.419, 1.591, 4.656], [9.067, 3.182, 3.725], [5.829, 3.182, 3.725]]}, "structure_after_relaxing": {"cell_A": [[10.362, 0.0, 0.0], [0.0, 6.364, 0.0], [0.0, -3.182, 5.59]], "symbols": ["Ga", "N", "Ga", "N", "Ga", "N", "Ga", "N", "Ga", "N", "Ga", "N", "Al", "N", "Ga", "N", "Al", "N", "Ga", "N", "Ga", "N", "Al", "N", "In", "N", "Ga", "N", "In", "N", "Ga", "N"], "positions_A": [[1.282, 0.003, 1.874], [3.207, 0.011, 1.877], [3.864, 1.57, 0.92], [0.654, 1.578, 0.919], [1.282, -1.577, 4.661], [3.212, -1.573, 4.673], [3.852, -0.01, 3.712], [0.622, 0.023, 3.728], [1.29, 3.172, 1.857], [3.242, 3.168, 1.86], [3.809, 4.789, 0.929], [0.718, 4.779, 0.887], [1.273, 1.573, 4.651], [3.174, 1.57, 4.658], [3.79, 3.189, 3.74], [0.729, 3.153, 3.742], [6.454, -0.006, 1.862], [8.39, -0.006, 1.912], [9.076, 1.57, 0.923], [5.817, 1.464, 0.888], [6.461, -1.587, 4.654], [8.448, -1.556, 4.638], [9.09, -0.009, 3.711], [5.799, -0.086, 3.619], [6.475, 3.188, 1.879], [8.596, 3.189, 1.876], [9.14, 4.795, 0.939], [5.727, 4.91, 1.001], [6.493, 1.588, 4.671], [8.614, 1.56, 4.647], [9.152, 3.197, 3.736], [5.699, 3.281, 3.792]]}}, "second_layer": {"material": "GaN", "cell": "four atoms", "unstrained_a_by_Vegards_law_A": 3.182, "mean_strain_in_plane_percent": 0.0, "strain_along_growth_axis_percent": -0.0, "mean_tensile_stress_in_plane_GPa": 0.0, "mean_bond_lengths_A": {"Ga–N": 1.947}, "band_gap_eV": {"HSE06": 3.224, "HSE06 with spin–orbit coupling": 3.222}, "HSE06_valleys_above_conduction_edge_eV": {"Γ": [-0.0], "U": [2.18, 2.18, 2.18], "K": [3.11], "M": [3.15, 3.15, 3.15]}, "r2SCAN_splitting_of_top_two_valence_bands_eV": 0.004, "structure_before_relaxing": {"cell_A": [[5.181, 0.0, 0.0], [0.0, 3.182, 0.0], [0.0, -1.591, 2.756]], "symbols": ["Ga", "N", "Ga", "N"], "positions_A": [[1.295, 0.0, 1.837], [3.238, 0.0, 1.837], [3.886, 1.591, 0.919], [0.648, 1.591, 0.919]]}, "structure_after_relaxing": {"cell_A": [[5.181, 0.0, 0.0], [0.0, 3.182, 0.0], [0.0, -1.591, 2.756]], "symbols": ["Ga", "N", "Ga", "N"], "positions_A": [[1.291, 0.0, 1.837], [3.243, 0.0, 1.837], [3.881, 1.591, 0.919], [0.652, 1.591, 0.919]]}}, "superlattice_before_relaxing": {"cell_A": [[10.362, 0.0, 0.0], [0.0, 6.364, 0.0], [0.0, 0.0, 22.202]], "symbols": ["Ga", "N", "Ga", "N", "Ga", "N", "Ga", "N", "Ga", "N", "Ga", "N", "Al", "N", "Ga", "N", "Al", "N", "Ga", "N", "Ga", "N", "Al", "N", "In", "N", "Ga", "N", "In", "N", "Ga", "N", "Ga", "N", "Ga", "N", "Ga", "N", "Ga", "N", "Ga", "N", "Ga", "N", "Al", "N", "Ga", "N", "Al", "N", "Ga", "N", "Ga", "N", "Al", "N", "In", "N", "Ga", "N", "In", "N", "Ga", "N", "Ga", "N", "Ga", "N", "Ga", "N", "Ga", "N", "Ga", "N", "Ga", "N", "Ga", "N", "Ga", "N", "Ga", "N", "Ga", "N", "Ga", "N", "Ga", "N", "Ga", "N", "Ga", "N", "Ga", "N", "Ga", "N", "Ga", "N", "Ga", "N", "Ga", "N", "Ga", "N", "Ga", "N", "Ga", "N", "Ga", "N", "Ga", "N", "Ga", "N", "Ga", "N", "Ga", "N", "Ga", "N", "Ga", "N", "Ga", "N", "Ga", "N", "Ga", "N"], "positions_A": [[1.282, 0.003, 1.874], [3.207, 0.011, 1.877], [3.864, 1.57, 0.92], [0.654, 1.578, 0.919], [1.282, 4.787, 4.661], [3.212, 4.791, 4.673], [3.852, 6.354, 3.712], [0.622, 0.023, 3.728], [1.29, 3.172, 1.857], [3.242, 3.168, 1.86], [3.809, 4.789, 0.929], [0.718, 4.779, 0.887], [1.273, 1.573, 4.651], [3.174, 1.57, 4.658], [3.79, 3.189, 3.74], [0.729, 3.153, 3.742], [6.454, 6.358, 1.862], [8.39, 6.358, 1.912], [9.076, 1.57, 0.923], [5.817, 1.464, 0.888], [6.461, 4.777, 4.654], [8.448, 4.808, 4.638], [9.09, 6.355, 3.711], [5.799, 6.278, 3.619], [6.475, 3.188, 1.879], [8.596, 3.189, 1.876], [9.14, 4.795, 0.939], [5.727, 4.91, 1.001], [6.493, 1.588, 4.671], [8.614, 1.56, 4.647], [9.152, 3.197, 3.736], [5.699, 3.281, 3.792], [1.282, 3.185, 7.463], [3.207, 3.193, 7.467], [3.864, 4.752, 6.509], [0.654, 4.76, 6.508], [1.282, 1.605, 10.25], [3.212, 1.609, 10.263], [3.852, 3.172, 9.302], [0.622, 3.205, 9.318], [1.29, 6.354, 7.446], [3.242, 6.35, 7.45], [3.809, 1.607, 6.519], [0.718, 1.597, 6.476], [1.273, 4.755, 10.24], [3.174, 4.752, 10.248], [3.79, 0.007, 9.33], [0.729, 6.335, 9.331], [6.454, 3.176, 7.452], [8.39, 3.176, 7.501], [9.076, 4.752, 6.513], [5.817, 4.646, 6.478], [6.461, 1.595, 10.244], [8.448, 1.626, 10.228], [9.09, 3.173, 9.301], [5.799, 3.096, 9.209], [6.475, 0.006, 7.468], [8.596, 0.007, 7.466], [9.14, 1.613, 6.529], [5.727, 1.728, 6.591], [6.493, 4.77, 10.26], [8.614, 4.742, 10.237], [9.152, 0.015, 9.326], [5.699, 0.099, 9.381], [1.291, 0.0, 13.016], [3.243, -0.0, 13.016], [3.881, 1.591, 12.098], [0.652, 1.591, 12.098], [1.291, 4.773, 15.772], [3.243, 4.773, 15.772], [3.881, 6.364, 14.853], [0.652, 0.0, 14.853], [1.291, 3.182, 18.528], [3.243, 3.182, 18.528], [3.881, 4.773, 17.609], [0.652, 4.773, 17.609], [1.291, 1.591, 21.283], [3.243, 1.591, 21.283], [3.881, 3.182, 20.365], [0.652, 3.182, 20.365], [1.291, 3.182, 13.016], [3.243, 3.182, 13.016], [3.881, 4.773, 12.098], [0.652, 4.773, 12.098], [1.291, 1.591, 15.772], [3.243, 1.591, 15.772], [3.881, 3.182, 14.853], [0.652, 3.182, 14.853], [1.291, 0.0, 18.528], [3.243, -0.0, 18.528], [3.881, 1.591, 17.609], [0.652, 1.591, 17.609], [1.291, 4.773, 21.283], [3.243, 4.773, 21.283], [3.881, 6.364, 20.365], [0.652, -0.0, 20.365], [6.472, 0.0, 13.016], [8.424, -0.0, 13.016], [9.062, 1.591, 12.098], [5.833, 1.591, 12.098], [6.472, 4.773, 15.772], [8.424, 4.773, 15.772], [9.062, 6.364, 14.853], [5.833, 0.0, 14.853], [6.472, 3.182, 18.528], [8.424, 3.182, 18.528], [9.062, 4.773, 17.609], [5.833, 4.773, 17.609], [6.472, 1.591, 21.283], [8.424, 1.591, 21.283], [9.062, 3.182, 20.365], [5.833, 3.182, 20.365], [6.472, 3.182, 13.016], [8.424, 3.182, 13.016], [9.062, 4.773, 12.098], [5.833, 4.773, 12.098], [6.472, 1.591, 15.772], [8.424, 1.591, 15.772], [9.062, 3.182, 14.853], [5.833, 3.182, 14.853], [6.472, 0.0, 18.528], [8.424, -0.0, 18.528], [9.062, 1.591, 17.609], [5.833, 1.591, 17.609], [6.472, 4.773, 21.283], [8.424, 4.773, 21.283], [9.062, 6.364, 20.365], [5.833, -0.0, 20.365]]}, "superlattice_after_relaxing": {"cell_A": [[10.362, 0.0, 0.0], [0.0, 6.364, 0.0], [0.0, 0.0, 22.202]], "symbols": ["Ga", "N", "Ga", "N", "Ga", "N", "Ga", "N", "Ga", "N", "Ga", "N", "Al", "N", "Ga", "N", "Al", "N", "Ga", "N", "Ga", "N", "Al", "N", "In", "N", "Ga", "N", "In", "N", "Ga", "N", "Ga", "N", "Ga", "N", "Ga", "N", "Ga", "N", "Ga", "N", "Ga", "N", "Al", "N", "Ga", "N", "Al", "N", "Ga", "N", "Ga", "N", "Al", "N", "In", "N", "Ga", "N", "In", "N", "Ga", "N", "Ga", "N", "Ga", "N", "Ga", "N", "Ga", "N", "Ga", "N", "Ga", "N", "Ga", "N", "Ga", "N", "Ga", "N", "Ga", "N", "Ga", "N", "Ga", "N", "Ga", "N", "Ga", "N", "Ga", "N", "Ga", "N", "Ga", "N", "Ga", "N", "Ga", "N", "Ga", "N", "Ga", "N", "Ga", "N", "Ga", "N", "Ga", "N", "Ga", "N", "Ga", "N", "Ga", "N", "Ga", "N", "Ga", "N", "Ga", "N", "Ga", "N", "Ga", "N"], "positions_A": [[1.284, -0.001, 1.897], [3.214, -0.006, 1.878], [3.862, 1.561, 0.932], [0.668, 1.576, 0.944], [1.285, 4.783, 4.665], [3.218, 4.785, 4.672], [3.857, 6.346, 3.711], [0.627, 0.023, 3.745], [1.292, 3.176, 1.871], [3.254, 3.179, 1.853], [3.861, 4.793, 0.925], [0.67, 4.781, 0.949], [1.281, 1.572, 4.656], [3.185, 1.568, 4.653], [3.802, 3.187, 3.734], [0.732, 3.148, 3.753], [6.465, 6.338, 1.824], [8.388, 6.359, 1.939], [9.086, 1.56, 0.959], [5.803, 1.44, 0.878], [6.467, 4.767, 4.638], [8.452, 4.803, 4.639], [9.093, 6.351, 3.723], [5.799, 6.252, 3.581], [6.471, 3.194, 1.81], [8.587, 3.179, 1.892], [9.088, 4.796, 0.954], [5.798, 4.915, 0.835], [6.488, 1.574, 4.64], [8.608, 1.554, 4.649], [9.149, 3.19, 3.742], [5.714, 3.277, 3.745], [1.285, 3.185, 7.452], [3.211, 3.192, 7.456], [3.871, 4.752, 6.504], [0.657, 4.763, 6.509], [1.28, 1.612, 10.231], [3.215, 1.617, 10.252], [3.857, 3.176, 9.288], [0.624, 3.21, 9.3], [1.296, 6.356, 7.443], [3.254, 6.35, 7.451], [3.82, 1.605, 6.515], [0.719, 1.595, 6.475], [1.276, 4.755, 10.222], [3.183, 4.752, 10.245], [3.797, 0.009, 9.334], [0.732, 6.337, 9.322], [6.46, 3.176, 7.437], [8.392, 3.175, 7.483], [9.076, 4.754, 6.508], [5.823, 4.651, 6.468], [6.47, 1.626, 10.256], [8.449, 1.632, 10.192], [9.09, 3.175, 9.272], [5.801, 3.106, 9.194], [6.466, 0.002, 7.5], [8.588, 0.005, 7.458], [9.136, 1.607, 6.523], [5.74, 1.717, 6.577], [6.491, 4.745, 10.313], [8.605, 4.737, 10.203], [9.15, 0.012, 9.312], [5.71, 0.094, 9.441], [1.288, 0.008, 12.993], [3.234, 0.019, 13.013], [3.88, 1.601, 12.082], [0.637, 1.596, 12.072], [1.288, 4.776, 15.767], [3.24, 4.777, 15.772], [3.877, 6.37, 14.853], [0.648, 0.001, 14.836], [1.288, 3.183, 18.539], [3.24, 3.184, 18.537], [3.877, 4.773, 17.612], [0.651, 4.772, 17.609], [1.29, 1.586, 21.299], [3.238, 1.586, 21.291], [3.879, 3.181, 20.378], [0.649, 3.18, 20.382], [1.286, 3.181, 13.002], [3.229, 3.172, 13.024], [3.828, 4.773, 12.104], [0.7, 4.774, 12.034], [1.286, 1.593, 15.767], [3.235, 1.593, 15.778], [3.875, 3.182, 14.858], [0.649, 3.186, 14.842], [1.286, 0.0, 18.531], [3.235, 0.0, 18.527], [3.876, 1.593, 17.615], [0.651, 1.594, 17.61], [1.288, 4.775, 21.3], [3.234, 4.775, 21.286], [3.877, 6.363, 20.362], [0.649, -0.001, 20.373], [6.463, 0.024, 13.052], [8.424, -0.0, 12.986], [9.051, 1.602, 12.063], [5.843, 1.62, 12.107], [6.468, 4.777, 15.782], [8.422, 4.777, 15.77], [9.059, 6.367, 14.841], [5.831, 0.017, 14.885], [6.469, 3.182, 18.539], [8.424, 3.183, 18.546], [9.062, 4.772, 17.614], [5.83, 4.769, 17.614], [6.464, 1.56, 21.268], [8.423, 1.584, 21.32], [9.06, 3.18, 20.393], [5.835, 3.176, 20.378], [6.467, 3.181, 13.079], [8.426, 3.193, 13.003], [9.115, 4.772, 12.082], [5.762, 4.773, 12.275], [6.472, 1.596, 15.8], [8.426, 1.593, 15.772], [9.062, 3.185, 14.85], [5.827, 3.175, 14.898], [6.472, 0.001, 18.508], [8.426, 0.001, 18.534], [9.064, 1.594, 17.616], [5.828, 1.598, 17.622], [6.468, 4.797, 21.248], [8.426, 4.777, 21.315], [9.062, 6.364, 20.377], [5.826, 0.001, 20.318]]}, "run_times": ["r²SCAN+rVV10 relaxation of the 32-atom cell in our DFT code (32 atoms): 22 s on 16 vCPUs (AMD EPYC).", "HSE06 levels of the 32-atom cell in our DFT code (32 atoms): 22 s on 16 vCPUs (AMD EPYC).", "r²SCAN+rVV10 relaxation of a random cell of 256 atoms in our DFT code, 6 runs (256 atoms): 191 to 223 s each on 32 vCPUs (AMD EPYC, Intel Xeon).", "HSE06 levels of a random cell of 256 atoms in our DFT code, 6 runs (256 atoms): 14 to 19 s each on one H200."]}